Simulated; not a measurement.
{"formula": "ZnNiP2O7", "space_group": "P-1", "property": "Bader charges", "method": {"name": "r²SCAN+U (U = 2.4 eV on Ni), with Bader's analysis of the density", "program": "our DFT code", "known_error": "In our tests on over 100 crystals, our DFT code's and VASP's mean charges of an element differed by 0.01 e in the median, and by about 0.3 e at most, in perchlorates, where our DFT code's match a calculation with all the electrons."}, "notes": ["Sites are numbered by element in the order of the structure's list, and are given only where an element's atoms differ by 0.05 e or more.", "A Bader charge is not an oxidation state: in a salt it's usually smaller, and in an alloy it also counts how the atoms share the space.", "Our own script averages the atoms' charges, and gives any maximum of the density on a bond between two like atoms of a non-metal or metalloid to those atoms.", "The remaining notes are on the crystal's structure and ground state.", "In our tests on oxides of divalent Mn or Ni, the gap in r²SCAN with a U was mostly too narrow, by up to 1.8 eV.", "r²SCAN+U can choose the wrong magnetic order, or give one to a crystal that really has none."], "caution": "The crystal's structure or ground state is in some doubt; see the notes after the results.", "structure": {"cell": {"a": 6.115, "b": 6.356, "c": 6.639, "alpha": 67.75, "beta": 79.3, "gamma": 80.77}, "sites": [["Zn", "2i", 0.0584, 0.2224, 0.2799], ["Ni", "2i", 0.3496, 0.4036, 0.7256], ["P", "2i", 0.1459, 0.7097, 0.2684], ["P", "2i", 0.411, 0.859, 0.8268], ["O", "2i", 0.0125, 0.4203, 0.7844], ["O", "2i", 0.0267, 0.8692, 0.3862], ["O", "2i", 0.2553, 0.8814, 0.045], ["O", "2i", 0.2798, 0.7175, 0.7578], ["O", "2i", 0.3278, 0.5419, 0.3865], ["O", "2i", 0.3642, 0.2678, 0.0968], ["O", "2i", 0.4255, 0.102, 0.6785]], "relaxed_in": "r²SCAN+U (U = 2.4 eV on Ni)", "starting_structure": "a calculated one from the Materials Project"}, "values": {"mean_charges_e": {"Zn": 1.45, "Ni": 1.44, "P": 3.88, "O": -1.52}, "charges_of_unlike_sites_e": {"O1": -1.51, "O2": -1.5, "O3": -1.62, "O4": -1.5, "O5": -1.51, "O6": -1.5, "O7": -1.52}, "mean_basin_volumes_Å3": {"Zn": 10.1, "Ni": 8.9, "P": 2.8, "O": 13.2}}, "ground_state": {"method": "r²SCAN+U", "program": "our DFT code", "energy_above_hull_meV_per_atom": 13, "magnetic_order": "antiferromagnetic"}, "notes_on_the_results": {"notes": ["The remaining notes are on the crystal's structure and ground state.", "The crystal lies 13 meV per atom above another structure of this formula, one from the Materials Project in space group P2_1/c."]}, "run_times": {"this_property": ["Our DFT code, r²SCAN+U single point with Bader charges (44 atoms, 90 k-points, spin-polarised): 1.8 min on 16 vCPUs (AMD EPYC)."]}}